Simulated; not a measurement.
{"formula": "In4.5Sc1.5WO12", "space_group": "R-3", "property": "random alloy", "of": {"alloy": "(In1-xScx)6WO12", "x": 0.25}, "method": {"name": "r²SCAN on a special quasirandom cell of 114 atoms, at 0 K and without the entropy of mixing; the gap is HSE06's without spin–orbit coupling, self-consistent on one k-point, plus what a dense mesh adds in the end members, and with degenerate band edges averaged", "program": "The DFT code, and icet 4.0 for the arrangement"}, "notes": ["The distances are means over each shared site's 6 nearest atoms."], "caution": "Some of these results are doubtful; see the notes after them.", "structure": {"cell": {"a": 9.453, "c": 8.903}, "sites": [[{"In": 0.75, "Sc": 0.25}, "18f", 0.0335, 0.2494, 0.6436], ["W", "3a", 0, 0, 0], ["O", "18f", 0.0198, 0.179, 0.881], ["O", "18f", 0.0203, 0.2183, 0.3946]], "relaxed_in": "r²SCAN", "starting_structure": "one between the relaxed In6WO12 and Sc6WO12, both begun in the structure of In6WO12, which is a measured one from the Crystallography Open Database"}, "values": {"band_gap_eV": 4.21, "band_gap_with_spin_orbit_eV": 4.2, "gap_type": null, "bowing_at_this_x_eV": null, "end_members_gaps_in_this_structure_eV": {"In6WO12": 3.7, "Sc6WO12": 4.68}, "mixing_energy_meV_per_atom": 11.9, "interaction_parameter_eV_per_shared_site": 0.201, "formation_energy_eV_per_atom": -2.334, "density_g_per_cm3": 6.94, "volume_Å3_per_atom": 12.09, "volume_above_vegards_law_percent": 0.2, "mean_nearest_neighbour_distances_Å": {"In–O": 2.19, "Sc–O": 2.15}}, "ground_state": {"method": "r²SCAN", "program": "dft", "energy_above_hull_meV_per_atom": 24}, "notes_on_the_results": {"notes": ["The gap lies 0.3 eV above the line between the end members', and may be too wide by about as much, since so small a cell lacks the larger clusters that would narrow it.", "The valence top has only 35% of its weight at Γ, unlike an end member's, so the gap counts as neither direct nor indirect. It may be narrower in a larger cell.", "The bowing has no value, since a band edge is unlike the end members'. Taken as they stand, the gaps would give −1.14 eV.", "That figure is of the gap at Γ, which is 3.72 eV in In6WO12 and 4.84 in Sc6WO12.", "Among measured and predicted phases the hull is of In2O3 (Ia-3), Sc2WO6 (P321) and Sc2W3O12 (Pbcn), and lies 12 meV per atom below the end members in this structure, from which the mixing energy is taken.", "The structure is the supercell's average, in In6WO12's symmetry, and the atoms lie up to 0.14 Å from its sites. A learned potential took the relaxation's first steps, and DFT finished it.", "The formation energy is relative to hcp Sc (ferromagnetic in r²SCAN, unlike the real metal; the moments lower that metal by about 40 meV per Sc atom), tetragonal In, bcc W and O₂ molecules."], "on_the_method": {"known_error": "In our tests on 35 oxides of early transition metals to which it gave over 4 eV, HSE06's gap was always wider than the measured one, mostly an edge of absorption, by 1.0 eV on average."}}, "run_times": {"this_property": ["r²SCAN single point, 3 runs (19 atoms): from 4 s (28 k-points) to 19 s (54 k-points, spin-polarised) on 4 vCPUs, summing to 39 s.", "r²SCAN relaxation (19 atoms, 54 k-points, 4 steps): 9 s on 4 vCPUs (AMD EPYC 9R45).", "r²SCAN single point with band energies, 2 runs (19 atoms, 54 k-points): 7 s (bands at 6 k-points) and 15 s (bands at 62 k-points) on 4 vCPUs.", "r²SCAN+SOC single point with band energies (19 atoms, 28 k-points, bands at 10 k-points): 7 s on 16 vCPUs (AMD EPYC).", "The learned potential PET-MAD, first guess at the structure, which DFT may not use (19 atoms): 12 s on 4 vCPUs (AMD EPYC).", "r²SCAN single point, 5 runs (19 atoms): from 17 s (48 k-points) to 27 s (54 k-points, spin-polarised) on 4 vCPUs (Intel Xeon), summing to 1.7 min.", "r²SCAN relaxation, 3 runs: from 6 s (19 atoms, 54 k-points, 2 steps) to 98 s (114 atoms, 2×2×2 k-mesh, 5 steps) on 16 vCPUs (Intel Xeon), summing to 1.9 min.", "r²SCAN relaxation (19 atoms, 3×3×3 k-mesh, 7 steps): 17 s on 4 vCPUs (Intel Xeon).", "r²SCAN single point with band energies, 3 runs: from 9 s (19 atoms, 54 k-points, bands at 70 k-points) to 60 s (114 atoms, 1 k-point, bands at 6 k-points) on 16 vCPUs (Intel Xeon), summing to 83 s.", "r²SCAN single point with band energies, 4 runs (19 atoms): from 8 s (6 k-points, bands at 4 k-points) to 14 s (54 k-points, bands at 15 k-points) on 4 vCPUs (Intel Xeon), summing to 44 s.", "The learned potential PET-MAD, relaxations of the shaken end members, with the choice of their supercell (114 atoms): 59 s on 4 vCPUs (AMD EPYC).", "HSE06 single point with band energies, 4 runs (19 atoms, bands at 4 k-points): from 17 s (3×3×3 k-mesh) to 60 s (54 k-points) on 16 vCPUs (Intel Xeon), summing to 2.9 min.", "icet and the learned potential PET-MAD, search for a special quasirandom structure, and its relaxation to start DFT from (114 atoms): 75 s on 4 vCPUs (AMD EPYC).", "r²SCAN+SOC single point with band energies, 2 runs (19 atoms, 6 k-points, bands at 4 k-points): 23 s each on 4 vCPUs (Intel Xeon).", "r²SCAN+SOC single point with band energies (114 atoms, 1 k-point, bands at 1 k-point): 79 s on 16 vCPUs (Intel Xeon).", "HSE06 single point with unfolded bands (114 atoms, 1 k-point, bands at 4 k-points): 32 min on 16 vCPUs (Intel Xeon).", "Together these used 11 vCPU-hours.", "Of these, the runs added for a random alloy's supercell (methods run: r²SCAN, a learned potential, HSE06, r²SCAN+SOC) used 11 vCPU-hours.", "A calculation may also rest on runs that weren't added for it.", "Its runs, timed or not, include those on its pure end members."]}}